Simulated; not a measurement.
{"formula": "PuHBr4", "space_group": "P-1", "property": "Bader charges", "method": {"name": "r²SCAN+rVV10, with Bader's analysis of the density", "program": "our DFT code", "known_error": "In our tests on over 100 crystals, our DFT code's and VASP's mean charges of an element differed by 0.01 e in the median, and by about 0.3 e at most, in perchlorates, where our DFT code's match a calculation with all the electrons."}, "notes": ["Sites are numbered by element in the order of the structure's list, and are given only where an element's atoms differ by 0.05 e or more.", "A Bader charge is not an oxidation state: in a salt it's usually smaller, and in an alloy it also counts how the atoms share the space.", "Our own script averages the atoms' charges, and gives any maximum of the density on a bond between two like atoms of a non-metal or metalloid to those atoms.", "The values leave out spin–orbit coupling.", "The remaining notes are on the crystal's structure and ground state.", "A partly filled 5f shell has several states in r²SCAN, and a calculation can end in one that is up to 0.1 eV per atom above the lowest, with another gap and another ranking of the magnetic orders. An order of the 5f electrons can distort a crystal far more here than it really does: in our tests it strained a cubic one by 3.5%.", "r²SCAN puts the filled 5f levels of plutonium too high and the empty ones too low, so the real gap may be much wider than r²SCAN's, as it was by 1.5 to 2 eV in our tests of three dioxides.", "With spin–orbit coupling a gap in r²SCAN+rVV10 is usually too narrow, so it needn't be nearer the real one than the gap without.", "r²SCAN+rVV10 can choose the wrong magnetic order, or give one to a crystal that really has none."], "caution": "The crystal's structure or ground state is in some doubt; see the notes after the results.", "values": {"mean_charges_e": {"Pu": 1.92, "H": 0.29, "Br": -0.55}, "charges_of_unlike_sites_e": {"Br1": -0.63, "Br2": -0.63, "Br3": -0.42, "Br4": -0.52}, "mean_basin_volumes_Å3": {"Pu": 21.5, "H": 3.9, "Br": 39.0}}, "structure": {"cell": {"a": 6.274, "b": 7.352, "c": 7.966, "alpha": 92.28, "beta": 90.85, "gamma": 95.19}, "sites": [["Pu", "2i", 0.0067, 0.2451, 0.364], ["H", "2i", 0.4844, 0.7387, 0.8777], ["Br", "2i", 0.2464, 0.5946, 0.3787], ["Br", "2i", 0.2507, 0.0942, 0.6263], ["Br", "2i", 0.2714, 0.5971, 0.8832], ["Br", "2i", 0.2767, 0.1038, 0.1166]], "relaxed_in": "r²SCAN+rVV10", "starting_structure": "a calculated one from the Alexandria database"}, "ground_state": {"method": "r²SCAN+rVV10", "program": "our DFT code", "energy_above_hull_meV_per_atom": 57, "magnetic_order": "ferromagnetic", "kind_of_order_is_decided_in_this_method": false}, "notes_on_the_results": {"notes": ["The remaining notes are on the crystal's structure and ground state.", "The crystal's relaxation began in space group C2/c with 12 atoms in the primitive cell, and didn't keep that symmetry.", "The ground state's moments on plutonium are the spins alone, without the orbital moments that spin–orbit coupling brings. The real moments on plutonium, and their order, may be quite different, or they may vanish.", "The magnetic order is undecided, since the lowest states are too close to rank with confidence.", "The gap depends on the order: in r²SCAN+rVV10 and on the same k-points, another state, with opposed spins and no net moment, has a gap that is 0.13 eV wider."]}, "run_times": {"this_property": ["Our DFT code, r²SCAN+rVV10 single point with Bader charges (24 atoms, 48 k-points, spin-polarised): 6.8 min on 16 vCPUs (AMD EPYC)."]}}